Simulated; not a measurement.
{"formula": "TiFeCoGe", "space_group": "F-43m", "property": "plasma frequency and Fermi velocity", "method": {"name": "r²SCAN", "program": "The DFT code and BoltzTraP2 26.3.1", "known_error": "In our tests on 28 metals, its plasma frequencies missed the measured ones by 13% in the median and were mostly too high, most of all in the magnets Fe and FeSn, at 1.7 and 2.6 times the measured."}, "notes": ["BoltzTraP2 interpolated the bands from 1230 irreducible k-points. The sums over the Fermi surface are at 300 K, without spin–orbit coupling, averaged over magnetic domains. The plasma frequency is Drude's, unscreened. All electrons are taken to have one mean free path λ, which isn't calculated. Correlations that make electrons heavier are left out.", "These are the figures of the magnetic order that is given, and can change much with that order.", "The remaining notes are on the crystal's structure and ground state.", "r²SCAN puts the magnetic metals Cr, Fe and Co too low in energy beside many of their compounds, so one that has been made can seem unstable, most of all where that element is among its competing phases.", "r²SCAN can give a metal moments that are too large, or that the real one lacks, and can choose the wrong order."], "caution": "The crystal's structure or ground state is in some doubt; see the notes after the results.", "structure": {"cell": {"a": 5.806}, "sites": [["Ti", "4a", 0, 0, 0], ["Fe", "4c", 0.25, 0.25, 0.25], ["Co", "4d", 0.75, 0.75, 0.75], ["Ge", "4b", 0.5, 0.5, 0.5]], "relaxed_in": "r²SCAN", "starting_structure": "a calculated one from the Materials Project"}, "values": {"plasma_frequency_eV": 3.61, "rms_fermi_velocity_1e5_m_per_s": 4.73, "resistivity_times_mean_free_path_1e-16_ohm_m2": 18.5}, "ground_state": {"method": "r²SCAN", "program": "dft", "energy_above_hull_meV_per_atom": 82, "magnetic_order": "antiferromagnetic"}, "notes_on_the_results": {"notes": ["On their own k-mesh, these sums have 0.27 states per eV and atom at the Fermi level.", "The remaining notes are on the crystal's structure and ground state.", "In its magnetic order, a distortion strains the crystal by up to 2.8%, which is averaged out in the structure that is given."]}, "run_times": {"this_property": ["r²SCAN single point with band energies, 8 runs (8 atoms, 864 k-points, spin-polarised): from 24 s (bands at 189 k-points) to 50 s (bands at 615 k-points) on 16 vCPUs (AMD EPYC), summing to 4.8 min.", "BoltzTraP2, band interpolation and Boltzmann transport, 4 runs (8 atoms, 8 bands): from 4 s (84 irreducible k-points) to 11 s (1,230 irreducible k-points) on 4 vCPUs (Intel Xeon), summing to 24 s.", "Together these used 78 vCPU-minutes."]}}